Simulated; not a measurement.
{"formula": "Hf6RuRh5", "space_group": "Cmmm", "property": "orbital make-up of the electronic states", "method": {"name": "r²SCAN, with Löwdin's projections of the states", "program": "our DFT code", "known_error": "In our tests on 61 crystals, our DFT code and VASP agreed within 0.05 eV on a centre and 1 point on a share nine times in ten, but another choice of orbitals often changes a share by 10 to 60% of itself, and typically moves a centre by 0.1 eV, or by 0.3 for an early metal's d and 0.7 for a metal's p."}, "notes": ["Our DFT code projects the states on free atoms' orbitals, made orthogonal by Löwdin's method, and our own script averages over energy, so counts and shares are approximate.", "A shell's centre is the mean energy of the middle 80% of its filled states, over all its element's atoms, and its marks are the means around their 10% and 90% points. Its count includes its share of the bonds, so a formally empty shell has one too.", "Energies are from the Fermi level, and states are counted down to −12 eV, or −17 for Hf 5d. A shell may have gaps between its marks, so its centre is a mean and needn't be a level. Weight in a distant band can pull a mark far out, and the centre too.", "Densities of states are of both spins, and are converged to about 5%, except beside narrow peaks and in dips. Those at the Fermi level are averaged over about 0.1 eV, so beside a steep edge they take in its tail.", "The rest of the states lies in shells that aren't named, such as most elements' outer s, or in no orbital, as between the atoms. Most metals' empty p shells aren't projected on, so their neighbours' counts and shares take in part of that weight.", "These states are calculated without spin–orbit coupling, which would split Hf 5d."], "values": {"filled_shells": {"Hf 5d": {"electrons_per_atom": 2.8, "centre_eV": -3.32, "lower_mark_eV": -5.2, "upper_mark_eV": -0.7}, "Ru 4d": {"electrons_per_atom": 7.4, "centre_eV": -3.02, "lower_mark_eV": -4.7, "upper_mark_eV": -1.7}, "Rh 4d": {"electrons_per_atom": 8.3, "centre_eV": -3.47, "lower_mark_eV": -4.9, "upper_mark_eV": -1.7}}, "states_at_the_fermi_level_per_eV_per_atom": 0.83, "mean_states_per_eV_per_atom_in_ranges_from_the_fermi_level": {"−1.5 to 0 eV": 0.4, "−0.3 to 0 eV": 0.75, "0 to 0.3 eV": 0.87, "0 to 1.5 eV": 1.06}, "shares_at_the_fermi_level_percent": {"Hf 5d": 43, "Rh 4d": 37, "Ru 4d": 5, "the rest": 15}, "states_at_the_fermi_level_per_eV_per_atom_of_its_element": {"Hf 5d": 0.71, "Ru 4d": 0.51, "Rh 4d": 0.73}}, "structure": {"cell": {"a": 4.643, "b": 13.933, "c": 6.361}, "sites": [["Hf", "4k", 0, 0, 0.2495], ["Hf", "8n", 0, 0.3339, 0.2495], ["Ru", "2b", 0.5, 0, 0], ["Rh", "2c", 0.5, 0, 0.5], ["Rh", "4i", 0, 0.1646, 0], ["Rh", "4j", 0, 0.1672, 0.5]], "relaxed_in": "r²SCAN", "starting_structure": "a calculated one from the Alexandria database"}, "ground_state": {"method": "r²SCAN", "program": "our DFT code", "energy_above_hull_meV_per_atom": 66, "magnetic_order": "none"}, "notes_on_the_results": {"notes": ["Within 1.5 eV of the Fermi level the density of states, per eV and atom and averaged over about 0.1 eV, is highest (1.29) at the upper end of that range. Within 1.5 eV of the Fermi level it is lowest (0.19) at −1.05 eV."]}, "run_times": {"this_property": ["Our DFT code, r²SCAN single point with density of states (12 atoms, 384 k-points, 2,475-point k-mesh for the density of states): 2.2 min on 16 vCPUs (Intel Xeon)."]}}